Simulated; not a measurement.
{"formula": "Sc3Co8Cu", "space_group": "R3m", "property": "electric field gradients and quadrupole couplings", "method": {"name": "r²SCAN", "program": "dft", "known_error": "In our tests on 74 crystals, none a known magnet or with a U, 83 quadrupole couplings lay typically 10% from the measured ones, but small ones can be far off, and in four salts with nearly degenerate d orbitals Fe's Mössbauer splittings were mostly 1.6 to 3 times too large."}, "notes": ["The gradients are for atoms at rest. Vzz is the tensor's principal value of largest size. A coupling is the size of eQVzz/h, for the isotope's tabulated quadrupole moment Q (Stone, IAEA, INDC(NDS)-0833, 2021). A site's number counts its element's sites in the structure's order.", "The gradients are those of the magnetic state, whose order, uneven filling of the orbitals or slight distortion can give a site a gradient or an asymmetry that the structure's symmetry forbids. Where it makes a site's atoms differ, the largest is given. An NQR line leaves out the hyperfine field of that order, which would split it.", "The remaining notes are on the crystal's structure and ground state.", "r²SCAN puts the magnetic metals Cr, Fe and Co too low in energy beside many of their compounds, so one that has been made can seem unstable, most of all where that element is among its competing phases.", "r²SCAN can give a metal moments that are too large, or that the real one lacks, and can choose the wrong order."], "caution": "Some of these results are doubtful; see the notes after them.", "values": {"sites": {"Sc1": {"Vzz_1e21_V_per_m2": 0.18, "asymmetry": 0.0, "isotope": "45Sc", "quadrupole_coupling_size_MHz": 0.954, "highest_NQR_line_MHz": 0.204}, "Sc2": {"Vzz_1e21_V_per_m2": -0.41, "asymmetry": 0.0, "isotope": "45Sc", "quadrupole_coupling_size_MHz": 2.17, "highest_NQR_line_MHz": 0.464}, "Sc3": {"Vzz_1e21_V_per_m2": 0.46, "asymmetry": 0.0, "isotope": "45Sc", "quadrupole_coupling_size_MHz": 2.46, "highest_NQR_line_MHz": 0.528}, "Co1": {"Vzz_1e21_V_per_m2": -0.85, "asymmetry": 0.0, "isotope": "59Co", "quadrupole_coupling_size_MHz": 8.66, "highest_NQR_line_MHz": 1.86}, "Co2": {"Vzz_1e21_V_per_m2": -4.64, "asymmetry": 0.0, "isotope": "59Co", "quadrupole_coupling_size_MHz": 47.1, "highest_NQR_line_MHz": 10.1}, "Co3": {"Vzz_1e21_V_per_m2": -3.04, "asymmetry": 0.88, "isotope": "59Co", "quadrupole_coupling_size_MHz": 30.9, "highest_NQR_line_MHz": 6.06}, "Co4": {"Vzz_1e21_V_per_m2": -5.12, "asymmetry": 0.58, "isotope": "59Co", "quadrupole_coupling_size_MHz": 52.0, "highest_NQR_line_MHz": 10.8}, "Cu": {"Vzz_1e21_V_per_m2": 0.11, "asymmetry": 0.0, "Vzz_axis": "along c (towards a neighbouring Sc)", "isotope": "63Cu", "quadrupole_coupling_size_MHz": 0.602, "highest_NQR_line_MHz": 0.301}}}, "structure": {"cell": {"a": 4.834, "c": 23.534}, "sites": [["Sc", "3a", 0, 0, 0], ["Sc", "3a", 0, 0, 0.1296], ["Sc", "3a", 0, 0, 0.5117], ["Co", "3a", 0, 0, 0.3163], ["Co", "3a", 0, 0, 0.8171], ["Co", "9b", 0.1673, 0.8327, 0.399], ["Co", "9b", 0.165, 0.835, 0.9015], ["Cu", "3a", 0, 0, 0.6325]], "relaxed_in": "r²SCAN", "starting_structure": "a calculated one from the Alexandria database"}, "ground_state": {"method": "r²SCAN", "program": "dft", "energy_above_hull_meV_per_atom": 27, "magnetic_order": "ferromagnetic"}, "notes_on_the_results": {"notes": ["At Cu, a coarser mesh of k-points changes the gradient by 22%.", "By Löwdin's projections, Cu's d orbitals hold 9.74 electrons, and dxy + dx²−y² − (dxz + dyz)/2 − dz² is +0.01, with z along the axis of Vzz. These counts move charge from anions to cations, so they compare only between sites with like neighbours, and to about 0.03 electron. A positive imbalance makes Vzz more positive, but uneven p orbitals, which aren't counted, often outweigh it.", "At Sc1, Sc2, Sc3, Co1, Co2, Co3 and Co4, a coarser mesh of k-points may change the gradient by up to a quarter, or by 0.04 × 10²¹ V/m² where it is small.", "Where the asymmetry is near 1, Vzz's sign and axis say little."]}, "run_times": {"this_property": ["r²SCAN single point with electric field gradients, 2 runs (12 atoms, spin-polarised): 51 s (500 k-points) and 2.1 min (1,323 k-points) on 16 vCPUs (AMD EPYC).", "r²SCAN single point (12 atoms, 500 k-points, spin-polarised): 65 s on 16 vCPUs (AMD EPYC).", "Together these used 65 vCPU-minutes."]}}